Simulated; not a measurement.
{"formula": "Sr(ClO4)2·4H2O", "space_group": "P-1", "property": "Seebeck coefficient against doping and temperature", "of": {"carriers": "electrons"}, "method": {"name": "Boltzmann equation at a constant relaxation time, on r²SCAN's bands with spin–orbit coupling and without rVV10", "program": "The DFT code and BoltzTraP2 26.3.1", "known_error": "In our only tests with gaps over 1 eV in r²SCAN, on three oxides and TiCoSb, whose gaps reach 2.2 eV, it fell short of all 14 measured coefficients, typically by a third. Our checks add no k-points between the lines that a note describes, so a value can occasionally be off by several times what they show, above all where many bands cross near an edge, as in a supercell."}, "notes": ["Each mass is that of one parabolic band with as many electrons and the same conductivity or Seebeck coefficient.", "The values without an axis are for grains of all orientations side by side. In so low a symmetry the axes are the conductivity's principal ones, which are found anew at each doping and temperature.", "While one sign of carrier conducts, the coefficient depends on how the relaxation time changes with energy, and not on its length. The second set of values has scattering in proportion to the density of states, which in doped crystals missed measurements by more, nearly always falling short, and sometimes had the wrong sign.", "The highest power factor is sought among the dopings of 10¹⁷ to 10²¹ per cm³ that give the coefficient the carriers' own sign, and leave the Fermi level within 0.5 eV of the gap.", "Doping only moves the Fermi level in the static crystal's bands, which is crude at 10²¹ per cm³. Phonon drag and polarons are left out, and whether the crystal can be so doped or so heated isn't calculated.", "The remaining notes are on the crystal's structure and ground state.", "The gap in r²SCAN+rVV10 is typically 20 to 30% too narrow, by our tests."], "structure": {"cell": {"a": 7.034, "b": 7.36, "c": 9.736, "alpha": 87.54, "beta": 86.65, "gamma": 72.6}, "sites": [["Sr", "2i", 0.0423, 0.428, 0.226], ["H", "2i", 0.0817, 0.2169, 0.9696], ["H", "2i", 0.1503, 0.7315, 0.0271], ["H", "2i", 0.2305, 0.6694, 0.5197], ["H", "2i", 0.2468, 0.4527, 0.5117], ["H", "2i", 0.2704, 0.1425, 0.4686], ["H", "2i", 0.3463, 0.0417, 0.122], ["H", "2i", 0.4312, 0.2008, 0.3798], ["H", "2i", 0.4467, 0.1905, 0.0624], ["Cl", "2i", 0.1375, 0.0171, 0.7146], ["Cl", "2i", 0.4729, 0.6615, 0.2051], ["O", "2i", 0.0136, 0.0803, 0.2731], ["O", "2i", 0.0405, 0.6788, 0.0166], ["O", "2i", 0.0431, 0.2167, 0.682], ["O", "2i", 0.1859, 0.5685, 0.5636], ["O", "2i", 0.2386, 0.9962, 0.8416], ["O", "2i", 0.2924, 0.2466, 0.4116], ["O", "2i", 0.2797, 0.9365, 0.6021], ["O", "2i", 0.3235, 0.177, 0.1044], ["O", "2i", 0.3237, 0.42, 0.8464], ["O", "2i", 0.3822, 0.5102, 0.232], ["O", "2i", 0.3654, 0.7879, 0.0953], ["O", "2i", 0.4625, 0.7683, 0.326]], "relaxed_in": "r²SCAN+rVV10", "starting_structure": "a calculated one from the Materials Project"}, "values": {"net_doping_per_cm3": [1e+18, 1e+19, 1e+20, 1e+21], "seebeck_coefficient_microvolt_per_K": {"300 K": [-421, -229, -77, null], "600 K": [-511, -315, -137, null], "900 K": [-564, -367, -181, null]}, "seebeck_coefficient_with_scattering_by_density_of_states_microvolt_per_K": {"300 K": [-376, -187, -51, null], "600 K": [-464, -269, -98, null], "900 K": [-514, -318, -136, null]}, "seebeck_coefficient_by_axis_microvolt_per_K": {"best conducting": {"300 K": [-421, null, -77, null], "600 K": [-512, -316, -138, null], "900 K": [-565, -368, -182, null]}, "second": {"300 K": [-421, -229, -77, null], "600 K": [-511, -315, -137, null], "900 K": [-564, -367, -181, null]}, "third": {"300 K": [-421, -228, -77, null], "600 K": [-510, -314, -136, null], "900 K": [-563, -366, -179, null]}}, "conductivity_over_relaxation_time_1e18_per_ohm_m_s": {"300 K": [0.049, 0.49, 4.7, null], "600 K": [0.047, 0.47, 4.6, null], "900 K": [0.046, 0.46, 4.5, null]}, "conductivity_over_relaxation_time_by_axis_1e18_per_ohm_m_s": {"best conducting": {"300 K": [0.052, null, 5.1, null], "600 K": [0.051, 0.51, 5.0, null], "900 K": [0.05, 0.5, 4.9, null]}, "second": {"300 K": [0.048, 0.48, 4.6, null], "600 K": [0.047, 0.46, 4.5, null], "900 K": [0.045, 0.45, 4.4, null]}, "third": {"300 K": [0.046, 0.46, 4.4, null], "600 K": [0.044, 0.44, 4.3, null], "900 K": [0.043, 0.43, 4.2, null]}}, "fermi_level_above_the_conduction_band_bottom_eV": {"300 K": [-0.06, 0.01, 0.13, null], "600 K": [-0.18, -0.05, 0.11, null], "900 K": [-0.32, -0.13, 0.08, null]}, "conductivity_mass_in_electron_masses": {"300 K": [0.58, 0.58, 0.6, null], "600 K": [0.6, 0.6, 0.61, null], "900 K": [0.61, 0.62, 0.63, null]}, "seebeck_mass_in_electron_masses": {"300 K": [0.57, 0.57, 0.57, null], "600 K": [0.57, 0.57, 0.58, null], "900 K": [0.58, 0.58, 0.58, null]}, "highest_power_factor_over_relaxation_time_1e10_W_per_m_K2_s": {"300 K": 3.1, "600 K": 8.6, "900 K": 15}, "doping_at_that_power_factor_per_cm3": {"300 K": 4e+19, "600 K": 1e+20, "900 K": 2e+20}, "seebeck_coefficient_at_that_power_factor_microvolt_per_K": {"300 K": -130, "600 K": -134, "900 K": -138}, "gap_of_these_bands_eV": 6.46}, "ground_state": {"method": "r²SCAN+rVV10", "program": "dft", "energy_above_hull_meV_per_atom": 33, "magnetic_order": "none"}, "notes_on_the_results": {"notes": ["The bands have a gap of 6.46 eV, against a gap of 6.46 eV without spin–orbit coupling.", "Within 0.3 eV of their bottom, the conduction bands have minima at Γ (one valley).", "The sums count the calculated bands' states within 1.2 eV of the band edges, with BoltzTraP2's limit on the Fermi function's argument (fd._FD_XMAX) set to 60. For the second set, our script finds the mean squared velocity at each energy in bins of 0.005 meV, on up to eight randomly shifted k-meshes.", "BoltzTraP2 interpolated the bands from 506 k-points that symmetry leaves distinct, and misses further points near the edges by about 1 meV. The crystal's lattice planes lie up to 9.7 Å apart, so each k-point near a band edge was put on a line of 12 across the zone, at right angles to those planes. As a check, the sums were repeated with lines of half as many, and with a Fourier series that is smoother from one line to the next, each time with other random shifts. That changes the given tables of Seebeck coefficients and conductivities by 5% or less, with a coefficient's size taken as at least 86 μV/K and at most 500. Any that it changes by over 5%, or doesn't give, is null, as is an axis's coefficient wherever its conductivity is. So is any mass or power factor that rests on one, or itself changes by over 10%, or whose best doping isn't settled.", "A Seebeck coefficient is also null where the Fermi level would lie over 0.5 eV beyond the gap, which wasn't calculated."]}, "run_times": {"this_property": ["r²SCAN single point, 2 runs (46 atoms): 10 s (24 k-points) and 23 s (90 k-points) on 16 vCPUs (AMD EPYC).", "r²SCAN single point with band energies, 2 runs (46 atoms, 24 k-points): 14 s (bands at 29 k-points) and 25 s (bands at 110 k-points) on 16 vCPUs (AMD EPYC).", "r²SCAN+SOC single point with band energies, 3 runs (46 atoms, 24 k-points): from 56 s (bands at 32 k-points) to 3.0 min (bands at 103 k-points) on 16 vCPUs (Intel Xeon), summing to 5.8 min.", "r²SCAN+SOC single point with band energies, 2 runs (46 atoms, 24 k-points): 3.3 min (bands at 182 k-points) and 6.5 min (bands at 181 k-points) on 16 vCPUs (Intel Xeon).", "BoltzTraP2, band interpolation and Boltzmann transport, 3 runs (46 atoms, 21 bands): from 18 s (506 irreducible k-points) to 21 s (341 irreducible k-points) on 4 vCPUs (AMD EPYC), summing to 59 s.", "BoltzTraP2, band interpolation and search for valleys (46 atoms, 21 bands, 149 irreducible k-points): 3 s on 4 vCPUs (Intel Xeon).", "Together these used 4.5 vCPU-hours."]}}